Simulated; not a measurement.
{"formula": "YFeGa5", "space_group": "P4/mmm", "property": "magnetic ordering temperature, exchange couplings and magnons", "method": {"name": "r²SCAN linear response, with a classical Monte Carlo", "program": "The DFT code and UppASD 6.0.2"}, "notes": ["The spins are turned slightly, with all the electrons free to relax, and the energy is mapped on E = −Σ J e·e over pairs of unit vectors, so a positive J favours parallel spins.", "The Curie–Weiss temperature is much rougher than an ordering temperature, and can have the wrong sign where couplings compete.", "A coupling's neighbours are the number of such pairs that an atom of its first site has, on average.", "The remaining notes are on the crystal's structure and ground state.", "r²SCAN puts the magnetic metals Cr, Fe and Co too low in energy beside many of their compounds, so one that has been made can seem unstable, most of all where that element is among its competing phases.", "r²SCAN can give a metal moments that are too large, or that the real one lacks, and can choose the wrong order."], "caution": "Some of these results are doubtful; see the notes after them.", "structure": {"cell": {"a": 4.226, "c": 6.84}, "sites": [["Y", "1a", 0, 0, 0], ["Fe", "1b", 0, 0, 0.5], ["Ga", "1c", 0.5, 0.5, 0], ["Ga", "4i", 0, 0.5, 0.3106]], "relaxed_in": "r²SCAN", "starting_structure": "a calculated one from the Alexandria database"}, "values": {"neel_temperature_K": 890, "mean_field_temperature_K": 1070, "curie_weiss_temperature_K": -501, "model_keeps_the_order": true, "magnon_bandwidth_meV": 360, "fastest_magnon_speed_km_per_s": 180, "mean_spins_with_what_they_induce_μB": {"Fe": 1.65}, "chief_couplings": [{"pair": "Fe–Fe", "distance_Å": 4.23, "neighbours": 4, "spins": "opposed", "J_meV": -40.5}, {"pair": "Fe–Fe", "distance_Å": 5.98, "neighbours": 4, "spins": "parallel", "J_meV": 5.7}, {"pair": "Fe–Fe", "distance_Å": 8.04, "neighbours": 8, "spins": "parallel", "J_meV": 2.6}, {"pair": "Fe–Fe", "distance_Å": 9.08, "neighbours": 8, "spins": "opposed", "J_meV": -3.9}, {"pair": "Fe–Fe", "distance_Å": 9.45, "neighbours": 8, "spins": "opposed", "J_meV": -1.2}, {"pair": "Fe–Fe", "distance_Å": 13.68, "neighbours": 2, "spins": "parallel", "J_meV": 2.3}]}, "ground_state": {"method": "r²SCAN", "program": "dft", "energy_above_hull_meV_per_atom": 8, "magnetic_order": "antiferromagnetic"}, "notes_on_the_results": {"notes": ["In this calculation it is a metal.", "All of one atom's couplings add up to: Fe +276 meV. In such a sum each counts as positive where it favours this order. The model fades them out between 12 and 24 Å, and each sum is of the faded ones, though the chief couplings are given whole. In the model, parallel spins lie 203 meV per spin above this order, with the structure held.", "In the model this order is stable against every small turn, so no spiral, canting or other order lies lower.", "The magnons are from linear spin-wave theory without anisotropy. The higher magnons would be broadened by the electrons' spin flips.", "The response is on a k-mesh of 432 points, with a smearing of 0.1 eV.", "A metal's distant couplings converge slowly. In our test on 142 metals of up to 16 atoms, by the force theorem, a k-mesh 1.5 times as fine, with the couplings faded out by 36 Å, changed the mean-field temperature by a median 1%. It changed those stiffnesses and magnon speeds that we would give as values by a median 3%, and one in ten by over 14%, and it reversed the order's stability against small turns in 9 of the metals."]}, "run_times": {"this_property": ["r²SCAN single point (14 atoms, 75 k-points, spin-polarised, light settings): 16 s on 4 vCPUs (AMD EPYC).", "r²SCAN single point with exchange couplings (14 atoms, 432 k-points, spin-polarised): 9.3 min on 8 vCPUs (Intel Xeon).", "UppASD, classical Heisenberg Monte Carlo temperature scan with the model's ground state and spin waves (2 spins and 482 couplings per cell, supercells of some thousands of spins): 4.8 min on 2 vCPUs (AMD EPYC).", "Together these used 85 vCPU-minutes."]}}